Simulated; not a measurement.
{"formula": "Cd4Te3S", "space_group": "Pmn2_1", "property": "effective masses", "method": {"name": "r²SCAN+rVV10 without spin–orbit coupling or phonons, as the bare bands' conductivity masses, averaged over each edge's carriers at 300 K", "program": "The DFT code and BoltzTraP2 26.3.1", "known_error": "In our tests against HSE06 with spin–orbit coupling, r²SCAN's mean masses were 8% off for the electrons of 12 semiconductors and 13% off for the holes of nine, which were mostly too light."}, "notes": ["A carrier's mass is the harmonic mean over directions.", "The distance to the next band is the least at one k-point, among the states within 0.1 eV of the edge.", "Spin–orbit coupling on its heavy atoms can change the masses markedly.", "The remaining notes are on the crystal's structure and ground state.", "The gap in r²SCAN+rVV10 is typically 20 to 30% too narrow, by our tests.", "With spin–orbit coupling a gap in r²SCAN+rVV10 is usually too narrow, so it needn't be nearer the real one than the gap without."], "caution": "The crystal's structure or ground state is in some doubt; see the notes after the results.", "structure": {"cell": {"a": 8.967, "b": 7.758, "c": 7.35}, "sites": [["Cd", "2a", 0, 0.1373, 0], ["Cd", "2a", 0, 0.8262, 0.4629], ["Cd", "4b", 0.2339, 0.6756, 0.0019], ["Te", "2a", 0, 0.1593, 0.6167], ["Te", "4b", 0.248, 0.3298, 0.1184], ["S", "2a", 0, 0.8284, 0.1166]], "relaxed_in": "r²SCAN+rVV10", "starting_structure": "a calculated one from the Alexandria database"}, "values": {"electron_mass_mₑ": 0.12, "electron_masses_by_direction_mₑ": {"along c": 0.11, "along b": 0.12, "along a": 0.12}, "electron_density_of_states_mass_mₑ": 0.11, "effective_density_of_conduction_states_at_300_K_per_cm3": 9.1e+17, "conduction_bottom_at": "Γ", "distance_to_the_next_conduction_band_eV": 0.82, "hole_mass_mₑ": 0.81, "hole_masses_by_direction_mₑ": {"along a": 0.46, "along b": 1.2, "along c": 1.5}, "hole_density_of_states_mass_mₑ": 1.0, "effective_density_of_valence_states_at_300_K_per_cm3": 2.6e+19, "valence_top_at": "Γ", "distance_to_the_next_valence_band_eV": 0.0}, "ground_state": {"method": "r²SCAN+rVV10", "program": "dft", "energy_above_hull_meV_per_atom": 14, "magnetic_order": "none"}, "notes_on_the_results": {"notes": ["The remaining notes are on the crystal's structure and ground state.", "The ground state's band edges weren't searched for again with spin–orbit coupling, so its gap with that may be too wide."]}, "run_times": {"this_property": ["r²SCAN+rVV10 single point with band energies, 6 runs (16 atoms, 3×3×3 k-mesh): from 19 s (bands at 30 k-points) to 56 s (bands at 182 k-points) on 16 vCPUs (AMD EPYC), summing to 4.4 min.", "BoltzTraP2, band interpolation and Boltzmann transport (16 atoms, 5 bands, 419 irreducible k-points): 12 s on 4 vCPUs (AMD EPYC).", "Together these used 71 vCPU-minutes."]}}